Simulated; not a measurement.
{"title": "The residual resistivity of Al3Sc (L12) with C between the sites, 12.0 for each 100 of all its sites", "composition, at.%": {"Sc": 22.3, "Al": 67.0, "C": 10.7}, "the perfect crystal": "Al3Sc (L12), Pm-3m (221)", "series": ["The residual resistivity of Al3Sc (L12) with C between the sites", "The residual resistivity of Al3Sc (L12) with defects, about 12 for each 100 of all the crystal's sites", "The residual resistivity of conductors with C between the sites, about 12 for each 100 of all the crystal's sites"], "method": "The Kubo–Greenwood formula, summed by our own script on the levels and velocities of plane-wave PAW DFT in VASP 6.6.1, in r²SCAN, PBEsol and LDA, all on structures that PBEsol relaxed at 520 eV on 2×2×2 k-points. Each method has one self-consistent run on each cell, on 8 other inequivalent k-points, at 400 eV, with a Gaussian smearing of 0.1 eV and the PBE PAW datasets C, Al and Sc_sv. The runs have no spin, and no moments were tried. A periodic cell conducts perfectly by itself, so each one's conductivity, as a mean over directions, was summed with an added scattering rate η of 0.1 to 0.5 eV (a Lorentzian's half width), and fitted to 1/(ρ + aη) + cη. The result is the cells' mean ρ, and the extrapolation is our own. The atoms are at rest, so it leaves out phonons, as well as grain boundaries, surfaces, spin–orbit coupling and localisation beyond the cell.", "structures found by": "Three supercells of different shapes each had 52 Sc and 156 Al sites. In each, 25 C atoms were put at random, but at least 2.45 Å apart, on images of one place. That place is the lowest that the learned potential PET-MAD found for a lone one, by relaxing it from 5 holes and points between neighbours. Each cell was shaken and relaxed on PET-MAD, and PBEsol then relaxed its atoms and its cell. The disorder is frozen in, and wasn't annealed. We didn't calculate whether the crystal would hold so much, or would hold it in this form, so a real film may instead have other defects, clusters or a second phase.", "our tests": "We compared about 680 of our results with about 3 defects for each 100 sites, in PBEsol, with the dilute limit by another method and program, which they needn't match exactly. In hosts with ample carriers, about 530 defects with no spin gave a median of 0.99 times that limit, with four fifths between 0.78 and 1.22 times, and all between 0.3 and 2.5. Another 70 weak scatterers, whose limit is under 5 µΩ·cm, gave 0.8 to 2.3 times, and 34 that were run with spin 0.2 to 1.9. In semimetals and other hosts with few carriers, 46 gave 0.1 to 3.3 times. That leaves out the cases that we call unresolved and ten whose guests lay in another place, and no larger amount was compared. The functionals share these errors, so their spread is no bound on them.", "lab check": "This method narrowly passed its lab check on crystals. r²SCAN (or PBEsol, for three with moments) was off by a factor of 1.32 on average, where our limit for passing is 1.35, against the measured residual resistivities of 21 crystals with 2 to 26% of vacancies or solutes. It gave 0.6 to 1.3 times the measured value, but 3.5 times for one nitride whose perfect crystal is unstable. It put in the right order all ten pairs that differ only in amount, and whose measured values differ by over 20%. None had interstitials or exchanged atoms, and none was of NiAl, TiN, Ru, Mo, Rh or Ir.", "results": {"r²SCAN": {"the residual resistivity, in µΩ·cm": 108, "the same from each cell alone, µΩ·cm": [110, 108, 106], "the same from η of 0.2 to 0.6 eV, µΩ·cm": 110, "the same for the perfect crystal, which should give zero, µΩ·cm": 0.2, "states at the Fermi level, per eV and atom": 0.33, "the perfect crystal's states there": 0.29}, "PBEsol": {"the residual resistivity, in µΩ·cm": 104, "the same from each cell alone, µΩ·cm": [106, 104, 102], "the same from η of 0.2 to 0.6 eV, µΩ·cm": 106, "the same for the perfect crystal, which should give zero, µΩ·cm": 0.3, "states at the Fermi level, per eV and atom": 0.36, "the perfect crystal's states there": 0.31}, "LDA": {"the residual resistivity, in µΩ·cm": 104, "the same from each cell alone, µΩ·cm": [106, 104, 102], "the same from η of 0.2 to 0.6 eV, µΩ·cm": 106, "the same for the perfect crystal, which should give zero, µΩ·cm": 0.3, "states at the Fermi level, per eV and atom": 0.36, "the perfect crystal's states there": 0.31}}, "the methods' range, as % of their mean": 4, "the resistivity over the number of defects for each 100 of all the sites, µΩ·cm": {"r²SCAN": 9.0, "PBEsol": 8.7, "LDA": 8.7}, "each element's rough share of the states at the Fermi level within the atoms' spheres, in r²SCAN, %": {"Sc": 57, "Al": 34, "C": 9}, "the relaxed cells, in PBEsol": {"density, g/cm³": 3.07, "the perfect crystal's density, g/cm³": 3.08, "swelling over the perfect crystal with as many sites, % by volume (unsure by 0.5 points or more)": 5.0, "a guest's mean number of host atoms within 1.25 times its distance from the second nearest": {"Al": 4.0, "Sc": 2.0}, "the largest principal strain of any cell against the perfect crystal, at equal volumes, % (unsure by up to 2 points)": 0.7, "rms move of the atoms from their sites, Å": 0.1, "shortest and typical distance from an atom of the first element to the nearest of the second, Å": {"C–C": [2.94, 3.02], "C–Sc": [2.13, 2.18], "C–Al": [1.99, 2.02], "Sc–Sc": [3.75, 4.0], "Sc–Al": [2.77, 2.85], "Al–Al": [2.78, 2.86]}}, "the first cell": {"vectors, Å": [[-0.007, 8.242, -12.435], [-0.005, 12.36, 8.289], [16.676, -0.009, 0.003]], "atoms, Å": [["C", 2.06, 16.5, -4.13], ["C", 6.24, 8.23, 0.11], ["C", 14.6, 8.2, -0.04], ["C", 6.25, 12.39, 0.06], ["C", 2.15, 4.08, -0.03], ["C", 4.08, 12.4, -2.09], ["C", 12.5, 16.5, -6.22], ["C", 0.03, 8.26, 2.18], ["C", 10.44, 0.0, -0.01], ["C", 4.17, 10.31, -4.22], ["C", 6.25, 12.43, -8.35], ["C", 8.41, 8.17, -6.21], ["C", 8.26, 14.44, 4.16], ["C", 10.55, 12.4, -8.27], ["C", 1.94, 12.36, -8.28], ["C", 8.37, 10.32, -8.34], ["C", 4.08, 8.13, -6.35], ["C", 10.44, 12.33, 4.13], ["C", 12.49, 10.31, -0.04], ["C", 0.06, 8.26, -2.18], ["C", 8.36, 14.38, -4.06], ["C", 4.11, 8.19, -2.03], ["C", 6.24, 8.13, -8.39], ["C", 8.34, 16.53, -6.23], ["C", 14.53, 4.09, -0.05], ["Al", 16.63, 10.26, -10.36], ["Al", 1.99, 8.26, -10.43], ["Al", 2.09, 2.06, 0.03], ["Al", 0.03, 6.2, -2.18], ["Al", 2.12, 4.15, -2.08], ["Al", 2.04, 6.1, -4.19], ["Al", 0.0, 6.21, 2.13], ["Al", 2.08, 4.12, 2.08], ["Al", 2.15, 6.1, 0.08], ["Al", 16.61, 10.3, -6.25], ["Al", 2.06, 8.23, -6.32], ["Al", 1.95, 10.32, -8.38], ["Al", 0.09, 10.29, -2.13], ["Al", 2.1, 8.19, -2.14], ["Al", 2.12, 10.32, -4.26], ["Al", 0.0, 10.3, 2.13], ["Al", 2.05, 8.24, 2.22], ["Al", 2.05, 10.34, 0.05], ["Al", 16.65, 10.38, 6.26], ["Al", 2.08, 16.51, -6.16], ["Al", 2.09, 10.35, 4.24], ["Al", 16.55, 14.39, -6.16], ["Al", 1.96, 12.35, -6.25], ["Al", 2.03, 14.38, -8.28], ["Al", 16.63, 14.39, -2.05], ["Al", 2.05, 12.37, -2.07], ["Al", 2.03, 14.47, -4.17], ["Al", 16.67, 14.38, 2.07], ["Al", 2.04, 12.34, 2.13], ["Al", 2.0, 14.43, 0.02], ["Al", 0.02, 2.05, -2.11], ["Al", 2.09, 12.4, 6.21], ["Al", 2.1, 14.42, 4.18], ["Al", 16.61, 18.55, -2.07], ["Al", 2.04, 16.43, -2.09], ["Al", 2.04, 18.54, -4.15], ["Al", 0.0, 6.11, -6.27], ["Al", 2.05, 16.47, 2.05], ["Al", 2.0, 6.13, -8.41], ["Al", 4.15, 10.3, -10.42], ["Al", 6.22, 8.23, -10.4], ["Al", 6.24, 2.06, 0.02], ["Al", 4.16, 6.17, -2.04], ["Al", 6.27, 4.17, -2.04], ["Al", 6.27, 6.12, -4.11], ["Al", 4.08, 6.18, 2.14], ["Al", 6.3, 4.09, 2.08], ["Al", 6.31, 6.2, 0.06], ["Al", 4.22, 10.17, -6.24], ["Al", 6.25, 8.17, -6.35], ["Al", 6.31, 10.26, -8.35], ["Al", 4.11, 10.29, -2.15], ["Al", 6.16, 8.34, -1.93], ["Al", 6.2, 10.28, -4.17], ["Al", 4.09, 10.33, 2.19], ["Al", 6.22, 8.3, 2.12], ["Al", 6.27, 10.31, 0.05], ["Al", 4.19, 10.33, 6.22], ["Al", 6.28, 16.47, -6.26], ["Al", 6.18, 10.27, 4.12], ["Al", 4.21, 14.46, -6.26], ["Al", 6.25, 12.38, -6.31], ["Al", 6.2, 6.22, 4.12], ["Al", 4.15, 14.42, -2.03], ["Al", 6.15, 12.26, -1.98], ["Al", 6.33, 14.42, -4.11], ["Al", 4.14, 14.5, 2.11], ["Al", 6.23, 12.3, 2.08], ["Al", 6.23, 14.44, 0.05], ["Al", 4.21, 2.08, -2.06], ["Al", 6.17, 12.34, 6.25], ["Al", 6.22, 14.45, 4.13], ["Al", 4.13, 18.45, -2.14], ["Al", 6.24, 16.44, -2.03], ["Al", 6.2, 18.55, -4.12], ["Al", 4.13, 6.12, -6.3], ["Al", 6.22, 4.22, -6.22], ["Al", 6.22, 6.11, -8.36], ["Al", 8.35, 10.31, -10.37], ["Al", 10.49, 8.23, -10.41], ["Al", 10.41, 2.01, -0.12], ["Al", 8.34, 6.17, -2.03], ["Al", 10.4, 4.11, -2.07], ["Al", 10.47, 6.17, -4.12], ["Al", 8.42, 6.21, 2.03], ["Al", 10.45, 4.15, 2.11], ["Al", 10.37, 6.14, 0.0], ["Al", 8.3, 10.19, -6.3], ["Al", 10.44, 8.22, -6.16], ["Al", 10.42, 10.35, -8.29], ["Al", 8.34, 10.3, -2.05], ["Al", 10.4, 8.2, -2.13], ["Al", 10.44, 10.28, -4.14], ["Al", 8.4, 10.28, 2.04], ["Al", 10.45, 8.21, 2.03], ["Al", 10.46, 10.32, 0.0], ["Al", 8.33, 10.29, 6.21], ["Al", 10.43, 16.55, -6.23], ["Al", 10.44, 10.31, 4.1], ["Al", 8.42, 14.51, -6.12], ["Al", 10.5, 12.39, -6.22], ["Al", 10.54, 6.21, 4.14], ["Al", 8.36, 14.42, -2.03], ["Al", 10.43, 12.37, -2.06], ["Al", 10.4, 14.43, -4.08], ["Al", 8.34, 14.48, 2.12], ["Al", 10.46, 12.4, 2.1], ["Al", 10.46, 14.48, 0.05], ["Al", 8.29, 2.04, -2.08], ["Al", 10.44, 12.29, 6.2], ["Al", 10.35, 14.37, 4.23], ["Al", 8.37, 18.48, -2.06], ["Al", 10.45, 16.51, -1.96], ["Al", 10.44, 18.58, -4.13], ["Al", 8.36, 6.17, -6.19], ["Al", 10.46, 4.13, -6.2], ["Al", 10.5, 6.11, -8.28], ["Al", 12.54, 10.27, -10.34], ["Al", 14.6, 8.24, -10.33], ["Al", 14.6, 2.07, -0.02], ["Al", 12.48, 6.12, -2.14], ["Al", 14.54, 4.16, -2.09], ["Al", 14.57, 6.14, -4.15], ["Al", 12.53, 6.17, 2.06], ["Al", 14.55, 4.2, 1.99], ["Al", 14.55, 6.16, -0.03], ["Al", 12.5, 10.29, -6.15], ["Al", 14.55, 8.21, -6.24], ["Al", 14.57, 10.2, -8.3], ["Al", 12.5, 10.32, -2.08], ["Al", 14.67, 8.17, -2.08], ["Al", 14.6, 10.32, -4.13], ["Al", 12.57, 10.32, 2.0], ["Al", 14.65, 8.2, 2.0], ["Al", 14.55, 10.25, -0.03], ["Al", 12.53, 10.29, 6.2], ["Al", 14.52, 16.5, -6.19], ["Al", 14.65, 10.33, 4.14], ["Al", 12.47, 14.47, -6.18], ["Al", 14.58, 12.38, -6.14], ["Al", 14.58, 6.22, 4.13], ["Al", 12.49, 14.45, -2.03], ["Al", 14.62, 12.33, -2.1], ["Al", 14.54, 14.4, -4.09], ["Al", 12.54, 14.46, 2.09], ["Al", 14.64, 12.33, 2.09], ["Al", 14.62, 14.42, 0.02], ["Al", 12.5, 2.04, -2.1], ["Al", 14.66, 12.39, 6.2], ["Al", 14.61, 14.41, 4.17], ["Al", 12.54, 18.55, -2.01], ["Al", 14.56, 16.49, -2.03], ["Al", 14.59, 18.59, -4.11], ["Al", 12.5, 6.16, -6.19], ["Al", 14.59, 4.1, -6.18], ["Al", 14.58, 6.17, -8.27], ["Sc", 16.66, 0.03, -0.01], ["Sc", 16.67, 4.1, -4.13], ["Sc", 0.0, 4.18, -0.03], ["Sc", 16.66, 8.22, -8.28], ["Sc", 0.04, 8.21, -4.33], ["Sc", 0.14, 8.16, -0.01], ["Sc", 16.66, 8.23, 4.35], ["Sc", 16.45, 12.35, -8.32], ["Sc", 0.01, 12.37, -4.16], ["Sc", 16.65, 12.3, -0.01], ["Sc", 0.01, 12.37, 4.16], ["Sc", 16.54, 16.49, -4.15], ["Sc", 16.64, 16.44, -0.01], ["Sc", 4.13, 8.24, -12.41], ["Sc", 4.17, 4.15, -4.12], ["Sc", 4.31, 4.17, 0.05], ["Sc", 4.03, 8.22, -8.51], ["Sc", 4.19, 8.09, -4.2], ["Sc", 4.03, 8.26, 0.15], ["Sc", 4.11, 8.22, 4.19], ["Sc", 4.11, 12.26, -8.26], ["Sc", 4.15, 12.5, -4.27], ["Sc", 4.06, 12.37, 0.11], ["Sc", 4.17, 12.4, 4.15], ["Sc", 4.27, 16.41, -4.18], ["Sc", 4.11, 16.45, -0.02], ["Sc", 8.25, 20.57, -4.14], ["Sc", 8.35, 4.24, -4.12], ["Sc", 8.35, 4.09, 0.02], ["Sc", 8.44, 8.13, -8.39], ["Sc", 8.23, 8.22, -4.03], ["Sc", 8.44, 8.26, 0.0], ["Sc", 8.37, 8.25, 4.03], ["Sc", 8.4, 12.54, -8.23], ["Sc", 8.3, 12.21, -4.21], ["Sc", 8.44, 12.38, 0.05], ["Sc", 8.24, 12.25, 4.15], ["Sc", 8.37, 16.57, -4.06], ["Sc", 8.34, 16.49, 0.04], ["Sc", 12.61, 0.02, -0.03], ["Sc", 12.48, 4.06, -4.13], ["Sc", 12.37, 4.1, 0.02], ["Sc", 12.47, 8.26, -8.27], ["Sc", 12.55, 8.24, -4.11], ["Sc", 12.4, 8.13, -0.07], ["Sc", 12.57, 8.29, 4.02], ["Sc", 12.7, 12.35, -8.28], ["Sc", 12.49, 12.38, -4.12], ["Sc", 12.54, 12.48, 0.02], ["Sc", 12.62, 12.33, 4.13], ["Sc", 12.47, 16.52, -4.03], ["Sc", 12.55, 16.46, 0.04]]}, "run_times": ["relaxations with the learned potential PET-MAD, and not DFT, 5 runs (57 to 233 atoms): 34 to 1,813 s each on 4 vCPUs (AMD EPYC).", "PBEsol relaxation, in VASP, 4 runs (208 to 233 atoms): 497 to 4,052 s each on 32 vCPUs (AMD EPYC, Intel Xeon).", "r²SCAN single point with optical matrix elements, in VASP, 6 runs (208 to 233 atoms): 1,599 to 4,709 s each on 32 vCPUs (AMD EPYC).", "PBEsol single point with optical matrix elements, in VASP, 6 runs (208 to 233 atoms): 833 to 2,898 s each on 32 vCPUs (AMD EPYC, Intel Xeon).", "LDA single point with optical matrix elements, in VASP, 6 runs (208 to 233 atoms): 1,334 to 3,158 s each on 32 vCPUs (AMD EPYC, Intel Xeon)."]}